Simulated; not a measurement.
{"formula": "Pd21Sn2P6", "space_group": "Fm-3m", "property": "Bader charges", "method": {"name": "r²SCAN, with Bader's analysis of the density", "program": "our DFT code", "known_error": "In our tests on over 100 crystals, our DFT code's and VASP's mean charges of an element differed by 0.01 e in the median, and by about 0.3 e at most, in perchlorates, where our DFT code's match a calculation with all the electrons."}, "notes": ["Sites are numbered by element in the order of the structure's list, and are given only where an element's atoms differ by 0.05 e or more.", "A Bader charge is not an oxidation state: in a salt it's usually smaller, and in an alloy it also counts how the atoms share the space.", "Our own script averages the atoms' charges, and gives any maximum of the density on a bond between two like atoms of a non-metal or metalloid to those atoms.", "Electrons between the atoms, as in an electride, count as an atom's unless the density has a maximum there.", "The values leave out spin–orbit coupling."], "values": {"mean_charges_e": {"Pd": -0.08, "Sn": 0.76, "P": 0.02}, "charges_of_unlike_sites_e": {"Pd1": 0.05, "Pd2": -0.07, "Pd3": -0.09}, "mean_basin_volumes_Å3": {"Pd": 15.7, "Sn": 18.9, "P": 11.9}}, "structure": {"cell": {"a": 12.057}, "sites": [["Pd", "4a", 0, 0, 0], ["Pd", "32f", 0.3823, 0.3823, 0.3823], ["Pd", "48h", 0, 0.1722, 0.1722], ["Sn", "8c", 0.25, 0.25, 0.25], ["P", "24e", 0.2613, 0, 0]], "relaxed_in": "r²SCAN", "starting_structure": "a calculated one from the Alexandria database"}, "ground_state": {"method": "r²SCAN", "program": "our DFT code", "energy_above_hull_meV_per_atom": 18, "magnetic_order": "none"}, "run_times": {"this_property": ["Our DFT code, r²SCAN single point with Bader charges (29 atoms, 6×6×6 k-mesh): 29 s on 16 vCPUs (Intel Xeon)."]}}